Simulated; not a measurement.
{"formula": "CaCl2", "space_group": "Pnnm", "property": "phonon spectrum", "method": {"name": "harmonic phonons by finite displacements in r²SCAN+rVV10", "program": "The DFT code for the forces and phonopy 4.13 for the interpolation, with our own scripts for the force constants and sums", "known_error": "In our tests of r²SCAN on insulators without moments, the highest optical frequency at Γ, without any longitudinal shift, was typically 1.3% from the measured one (91 crystals) and the entropy at 298 K 1.2% (62), with nine in ten within about 6 and 4%, but one soft polar mode was 30% too low."}, "notes": ["The force constants are from frozen waves at 15 distinct wavevectors, on a superlattice that is at least 16 Å across.", "The LO–TO splitting is from Born charges and ε∞ found by perturbation theory with r²SCAN.", "The optical frequencies at Γ are without the shift of the longitudinal modes.", "The sums over the modes are given whether or not the crystal survives to each temperature, and leave out anharmonicity and thermal expansion.", "An instability between the calculated wavevectors could be missed, as could a weak one to a uniform strain.", "The Debye temperature is that of a Debye spectrum with the same mean frequency, and can lie far from the usual one, which rests on the sound waves.", "The dispersion's lines are in the reciprocal axes of the conventional cell, and run from Γ up to the wave that doubles the primitive cell. A point with * is interpolated, which is least sure for the lowest branches, and can make a real mode imaginary. At ζ = 0 the longitudinal modes have their shift for that direction.", "Wavevectors q are in the reciprocal axes of the conventional cell.", "The remaining notes are on the crystal's structure and ground state.", "A real form can lie above another if it is made at high pressure or temperature. DFT can also misrank two forms, as r²SCAN puts rutile above anatase, and hcp Co above bcc.", "The gap of a halide in r²SCAN+rVV10 is typically 25 to 35% too narrow, by our tests."], "caution": "The crystal's structure or ground state is in some doubt; see the notes after the results.", "structure": {"cell": {"a": 6.16, "b": 6.463, "c": 4.124}, "sites": [["Ca", "2a", 0, 0, 0], ["Cl", "4g", 0.2628, 0.3402, 0]], "relaxed_in": "r²SCAN+rVV10", "starting_structure": "a measured one from the Crystallography Open Database"}, "values": {"has_imaginary_modes": false, "highest_frequency_cm-1": 325, "optical_frequencies_at_gamma_cm-1": [60, 75, 76, 97, 119, 159, 161, 213, 219, 226, 228, 233, 247, 250, 255], "highest_longitudinal_frequency_at_gamma_cm-1": 325, "frequencies_at_zone_boundary_cm-1": {"q = (1/2, 1/2, 0)": [45, 45, 55, 55, 78, 78, 92, 92, 161, 161, 230, 230, 233, 233, 247, 247, 256, 256], "q = (1/2, 1/2, 1/2)": [47, 47, 72, 72, 105, 105, 140, 140, 167, 167, 202, 202, 215, 215, 236, 236, 271, 271], "q = (1/2, 0, 0)": [50, 50, 53, 53, 95, 95, 134, 134, 158, 158, 161, 161, 231, 231, 245, 245, 302, 302], "q = (0, 1/2, 0)": [55, 55, 61, 61, 88, 88, 135, 135, 160, 160, 164, 164, 231, 231, 243, 243, 301, 301], "q = (1/2, 0, 1/2)": [59, 59, 84, 84, 96, 96, 109, 109, 179, 179, 213, 213, 215, 215, 244, 244, 263, 263], "q = (0, 1/2, 1/2)": [62, 62, 77, 77, 87, 87, 108, 108, 174, 174, 214, 214, 217, 217, 251, 251, 267, 267], "q = (0, 0, 1/2)": [64, 64, 86, 86, 89, 89, 130, 130, 182, 182, 196, 196, 215, 215, 234, 234, 278, 278]}, "dispersion_cm-1": {"(ζ, 0, 0)": {"ζ = 0": [0, 0, 0, 60, 75, 76, 116, 119, 159, 161, 213, 220, 226, 228, 233, 247, 255, 325], "ζ = 1/8*": [14, 24, 26, 60, 74, 76, 118, 118, 159, 161, 201, 215, 228, 229, 233, 246, 264, 323], "ζ = 1/4*": [28, 43, 44, 66, 70, 85, 115, 125, 160, 161, 183, 196, 229, 232, 237, 245, 279, 317], "ζ = 3/8*": [41, 49, 50, 62, 82, 99, 116, 135, 160, 161, 163, 175, 229, 232, 243, 245, 292, 310], "ζ = 1/2": [50, 50, 53, 53, 95, 95, 134, 134, 158, 158, 161, 161, 231, 231, 245, 245, 302, 302]}, "(0, ζ, 0)": {"ζ = 0": [0, 0, 0, 60, 76, 91, 97, 119, 159, 161, 213, 219, 228, 233, 233, 250, 255, 324], "ζ = 1/8*": [16, 25, 28, 61, 75, 95, 98, 119, 159, 161, 209, 210, 228, 233, 235, 249, 263, 322], "ζ = 1/4*": [31, 45, 51, 64, 71, 100, 105, 121, 159, 161, 191, 196, 229, 232, 238, 247, 277, 317], "ζ = 3/8*": [44, 57, 61, 64, 75, 97, 121, 130, 160, 160, 172, 179, 230, 232, 241, 245, 290, 310], "ζ = 1/2": [55, 55, 61, 61, 88, 88, 135, 135, 160, 160, 164, 164, 231, 231, 243, 243, 301, 301]}, "(0, 0, ζ)": {"ζ = 0": [0, 0, 0, 60, 75, 76, 97, 119, 159, 161, 213, 219, 226, 233, 247, 250, 255, 325], "ζ = 1/8*": [22, 25, 45, 69, 72, 93, 95, 119, 161, 163, 213, 216, 224, 233, 243, 247, 254, 321], "ζ = 1/4": [44, 49, 64, 67, 85, 106, 108, 138, 158, 160, 210, 212, 217, 226, 237, 240, 256, 311], "ζ = 3/8*": [63, 63, 73, 77, 80, 100, 143, 144, 148, 173, 206, 209, 213, 214, 234, 236, 264, 295], "ζ = 1/2": [64, 64, 86, 86, 89, 89, 130, 130, 182, 182, 196, 196, 215, 215, 234, 234, 278, 278]}}, "density_of_states": {"bin_width_cm-1": 20, "percent_of_modes": [0, 1, 8, 13, 10, 6, 5, 3, 9, 5, 8, 11, 10, 6, 3, 1, 0]}, "mean_frequency_cm-1": 160, "mean_frequency_by_element_cm-1": {"Ca": 185, "Cl": 148}, "debye_temperature_of_the_mean_frequency_K": 308, "widest_gap_cm-1": 0, "zero_point_energy_meV_per_atom": 29.8, "vibrational_free_energy_meV_per_atom": {"50 K": 29, "100 K": 24, "200 K": 3, "298 K": -28, "600 K": -169, "1000 K": -416}, "vibrational_entropy_J_per_K_mol_atoms": {"50 K": 4.7, "100 K": 13.1, "200 K": 26.6, "298 K": 35.7, "600 K": 52.6, "1000 K": 65.2}, "isochoric_heat_capacity_J_per_K_mol_atoms": {"50 K": 8.3, "100 K": 16.2, "200 K": 21.9, "298 K": 23.5, "600 K": 24.6, "1000 K": 24.8}, "isochoric_specific_heat_at_298_K_J_per_g_K": 0.635, "mean_on_site_force_constant_N_per_m": {"Ca": 95, "Cl": 57}, "rms_displacement_along_one_axis_at_298_K_Å": {"Ca": 0.129, "Cl": 0.155}, "rms_displacement_along_one_axis_at_0_K_Å": {"Ca": 0.056, "Cl": 0.066}, "rms_displacement_by_axis_at_298_K_Å": {"Ca": {"a": 0.136, "b": 0.133, "c": 0.117}, "Cl": {"a": 0.163, "b": 0.163, "c": 0.138}}}, "measured": ["The measured heat capacity is 24.3 J/(K·mol of atoms), at 298 K, from a thermochemical table (quoted by the CRC Handbook of Chemistry and Physics, 2000).", "The measured standard entropy is 36.13 J/(K·mol of atoms), at 298 K, from a thermochemical table (quoted by the CRC Handbook of Chemistry and Physics, 2000).", "A measured heat capacity is at constant pressure, and so tends to lie above one at constant volume. It also includes any share of the spins and of the conduction electrons.", "A measured entropy includes any share of the spins and of the conduction electrons, and what expansion adds, which a value at a fixed volume leaves out.", "Measured: heat capacity 69.6 J/(mol K) (293 K).", "Measured: heat capacity 17.41 cal/(mol K).", "Measured: heat capacity 72.61 J/(mol K) (orthorhombic C35, 298 K).", "Measured: standard entropy 104.6 J/(mol K) (hydrophilite, 298.15 K).", "Measured: standard entropy 104.6 J/(mol K).", "Measured: standard entropy 105 J/(mol K) (298 K)."], "ground_state": {"method": "r²SCAN+rVV10", "program": "dft", "energy_above_hull_meV_per_atom": 10, "magnetic_order": "none"}, "notes_on_the_results": {"notes": ["The zone's boundary is listed only where a wave doubles the cell. The softest mode there has 53% of its kinetic energy on Ca and 47% on Cl. Ca moves furthest.", "The spectrum has no gap wider than 6 cm⁻¹.", "The remaining notes are on the crystal's structure and ground state.", "The crystal lies 10 meV per atom above another structure of this formula, one built by analogy in space group Pbca."]}, "run_times": {"this_property": ["r²SCAN+rVV10 single point, 31 runs: from 6 s (6 atoms, 64 k-points) to 33 s (12 atoms, 32 k-points) on 4 vCPUs (AMD EPYC), summing to 8.1 min.", "r²SCAN+rVV10 single point, 32 runs (24 atoms, 16 k-points): 8 to 15 s each on 16 vCPUs (AMD EPYC), summing to 6.0 min.", "r²SCAN DFPT permittivity and Born charges with their ground state (6 atoms, 54 k-points, further k-points of its own for the field's response): 19 s on 4 vCPUs (AMD EPYC).", "phonopy, phonon spectrum and thermal properties from given force constants (6 atoms): 1 s on 4 vCPUs (AMD EPYC).", "phonopy, phonon density of states from given force constants (6 atoms): 1 s on 4 vCPUs (AMD EPYC).", "phonopy, phonon dispersion from given force constants (6 atoms): 1 s on 4 vCPUs (AMD EPYC).", "Together these used 2.2 vCPU-hours."]}}